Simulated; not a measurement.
{"formula": "BaAg2TeSe4", "space_group": "I222", "property": "band gap", "method": {"name": "HSE06, without phonons or spin–orbit coupling, but for the values that name the coupling", "program": "dft", "known_error": "In our tests on 80 compounds of Cu or Ag, HSE06 missed the measured gap by 0.35 eV on average, and was usually too narrow."}, "notes": ["The change that spin–orbit coupling makes to the gap is from HSE06 made self-consistent with it.", "Coordinates of k are in the reciprocal axes of the conventional cell.", "The remaining notes are on the crystal's structure and ground state.", "r²SCAN+rVV10 puts Cu's and Ag's filled d levels too high, so such a compound's gap is typically 0.6 to 1.1 eV too narrow, and can close."], "caution": "Some of these results are doubtful; see the notes after them.", "structure": {"cell": {"a": 7.12, "b": 7.593, "c": 8.395}, "sites": [["Ag", "4i", 0, 0, 0.321], ["Ba", "2b", 0.5, 0, 0], ["Te", "2d", 0, 0.5, 0], ["Se", "8k", 0.2152, 0.293, 0.1879]], "relaxed_in": "r²SCAN+rVV10", "starting_structure": "a calculated one from the Alexandria database"}, "values": {"band_gap_eV": 0.25, "gap_type": "direct", "valence_top_at": "zone-boundary point k = (0, 0, 1)", "conduction_bottom_at": "zone-boundary point k = (0, 0, 1)", "least_direct_gap_eV": 0.25, "band_gap_with_spin_orbit_eV": 0.24, "least_direct_gap_with_spin_orbit_eV": 0.24}, "ground_state": {"method": "r²SCAN+rVV10", "program": "dft", "energy_above_hull_meV_per_atom": 126, "band_gap_eV": 0.0, "band_gap_with_spin_orbit_eV": 0.0, "magnetic_order": "none"}, "notes_on_the_results": {"notes": ["In so narrow a gap the coupling may have inverted the bands, which this calculation doesn't check."]}, "run_times": {"this_property": ["HSE06 single point with band energies, 6 runs (8 atoms): from 22 s (45 k-points, bands at 4 k-points) to 37 s (4×4×4 k-mesh, bands at 4 k-points) on 16 vCPUs (AMD EPYC), summing to 3.0 min.", "HSE06 single point, 2 runs (8 atoms): 17 s (45 k-points) and 19 s (4×4×4 k-mesh) on 16 vCPUs (AMD EPYC).", "HSE06+SOC single point with band energies, 3 runs (8 atoms, 45 k-points): from 1.9 min to 2.1 min (both of those: bands at 4 k-points) on 32 vCPUs (AMD EPYC), summing to 6.0 min.", "Together these used 4.2 vCPU-hours."]}}